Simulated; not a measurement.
{"material": "amorphous SiO₂/largely crystalline HfO₂ with an oxide layer of 75% Gd and 25% Ra", "family": "dipole layers between amorphous silica and largely crystalline hafnia", "design": {"dopant": "Gd", "codopant": "Ra", "share": 25}, "added_cations_1e14_per_cm2": {"Gd": 5.44, "Ra": 1.81}, "method": "Learned potentials made this structure. NEP89 quenched the two films, and PET-MAD relaxed them, and then, with every mass set to 25 u, melted the middle of the stack at 5000 K, held it at 3200 K for 4.5 ps, cooled it to 1400 K in 9 ps and then to 100 K, and relaxed it. r²SCAN in VASP at 420 eV (PAW, Γ point, dipole correction) then relaxed it for up to 12 steps, towards 0.12 eV/Å. Atoms tagged 0 stayed where the potentials put them, and those tagged 2 moved as one body. A threshold shift is the vacuum step of a blank, which is the same stack with a layer of HfO₂, less this stack's. The learned potential is poor for open 4f shells, so it melted Y in place of Gd, and only the DFT relaxation tells the two apart. There Gd is trivalent, with its 4f electrons held in the core, so their levels are left out of the gap. Our DFT code has no PAW file of Eu, Gd or Yb with 4f in the core, so VASP calculated these cells. The undoped ones are our DFT code's.", "check_against_measurements": "This method missed its check: for six elements, differences between mean shifts were 0.32 V off, where 0.25 was allowed and predicting no change gives 0.44. That supports a large change's direction, and not its size. The other quantities are unchecked. Measured with Gd alone, in other stacks: about −0.35 V from a cap of unknown dose, though +0.11 V without the gate's silicon overlayer (Caraveo-Frescas et al., Applied Physics Letters, 2012). No measured shift was compared for Ra.", "limits": "There is no silicon channel, gate metal or fixed charge, and the layer was put at the interface by hand. The potentials have no explicit long-range electrostatics. PET-MAD's energies favour large dipoles more than r²SCAN's do, so it probably exaggerates differences between layers. The slab's free faces can set its gap. The melt's height is fixed by an assumed volume for each oxide, which the added thickness mostly repeats.", "note": "This is one small glass. Its step scatters from glass to glass by 0.6 to 1.2 V, depending on the layer, so only the mean of many is a prediction. A state's shares are of its weight inside VASP's PAW spheres, and another division would give other shares.", "zero_of_the_shifts": "The blank only adds HfO₂ to HfO₂, which should shift nothing, yet its vacuum step lies 0.26 ± 0.05 V from that of the stack with no layer, for an unknown cause. So the zero of these shifts is unsure by about that much, and those from the blank were mostly more negative than the measured ones.", "threshold_shift_of_all_cells_V": {"mean": -0.665, "standard_error": 0.073, "cells": 128, "mean_from_the_stack_with_no_layer": -0.4}, "r2SCAN": {"vacuum_step_hafnia_less_silica_eV": -1.438, "slab_gap_eV": 3.912, "highest_filled_state_shares": {"Si": 0.01, "O": 0.96, "Hf": 0.0, "Gd": 0.03, "Ra": 0.0}, "lowest_empty_state_shares": {"Si": 0.0, "O": 0.14, "Hf": 0.85, "Gd": 0.01, "Ra": 0.0}, "threshold_shift_V": 0.817, "largest_force_left_eV_per_angstrom": 0.09, "dopants": {"Gd": {"effective_coordination_number": 4.35, "oxygen_bond_angstrom": 2.23, "share_of_its_oxygens_on_Si": 0.7, "share_of_its_oxygens_on_Hf": 0.3}, "Ra": {"effective_coordination_number": 6.82, "oxygen_bond_angstrom": 2.878, "share_of_its_oxygens_on_Si": 0.54, "share_of_its_oxygens_on_Hf": 0.54}}, "Si_O_Si_bridges": 38, "oxygens_on_one_Si": 19, "O_O_bonds": 0}, "structure_from_the_learned_potentials": {"cell_angstrom": [10.5, 10.5, 30.0], "elements": "Si O O Si Si O O O O Si O O O Si O Si O Si O O O O Si O Si Si Si Si O O Si O O O Si Si Si Si O O O O Si O O O Si O O O O O O O O Si O O O O O O O O O Si O Si O Si O Si O O O Hf O O Hf O Hf Hf Hf O O Hf Hf O Hf O O O Hf O Hf O O O O O Hf Hf O O Hf O Hf O O O O O O Hf Hf O O Hf O O O O O Hf O Hf O O O Hf O Hf O O O Hf Hf O O Hf O O O O O O Gd O O O Gd Ra O O Gd Ra Gd O O Gd O O Gd", "tags": "0111101011101010110111000111001100110100100001010011111111011110001000012122112121212112222112111121222122111121111221221211222222122112121121211111111111111111111", "positions_angstrom": [[6.169, 8.598, 8.676], [4.159, 7.983, 12.493], [10.056, 3.26, 9.751], [2.207, 0.031, 15.997], [8.601, 3.595, 13.477], [3.147, 6.063, 6.917], [3.849, 6.017, 18.819], [7.966, 6.501, 6.173], [5.469, 8.177, 10.12], [7.885, 9.004, 13.462], [9.471, 4.883, 17.326], [3.481, 0.656, 8.336], [7.888, 4.99, 10.267], [1.668, 5.991, 7.607], [6.651, 8.447, 12.567], [1.436, 3.488, 6.308], [1.673, 8.354, 13.486], [2.488, 2.604, 11.259], [7.749, 8.847, 8.867], [8.986, 4.016, 14.935], [5.118, 1.068, 10.366], [2.207, 6.49, 11.727], [9.06, 3.06, 6.653], [9.16, 4.525, 7.298], [2.323, 1.757, 8.524], [0.05, 4.068, 11.026], [6.762, 4.791, 11.444], [1.253, 6.95, 10.538], [2.502, 4.258, 5.295], [5.231, 5.897, 5.517], [8.857, 6.252, 10.028], [9.673, 3.815, 12.315], [0.892, 1.212, 9.046], [1.892, 6.64, 9.087], [5.529, 7.669, 11.657], [6.86, 1.333, 14.034], [6.396, 6.218, 6.661], [2.785, 7.237, 13.077], [6.425, 4.864, 7.598], [9.197, 1.808, 7.687], [9.14, 9.666, 12.671], [5.918, 7.503, 7.516], [6.14, 3.351, 7.021], [2.119, 2.193, 6.972], [5.834, 2.175, 8.09], [2.86, 2.761, 9.663], [3.899, 4.96, 5.944], [3.135, 6.302, 14.319], [10.445, 3.09, 5.713], [4.702, 3.563, 6.272], [0.494, 8.796, 19.055], [1.787, 1.247, 11.715], [10.444, 5.718, 10.559], [1.555, 3.9, 11.498], [5.783, 6.057, 11.619], [5.25, 2.16, 11.537], [6.108, 3.402, 10.984], [9.071, 0.872, 10.227], [7.493, 2.953, 6.138], [3.865, 2.793, 12.063], [8.47, 8.0, 14.575], [0.668, 8.432, 10.702], [7.092, 10.214, 14.351], [9.209, 6.753, 8.505], [0.376, 6.528, 6.686], [5.028, 0.92, 8.755], [2.794, 8.988, 16.074], [9.854, 1.72, 9.169], [5.696, 10.062, 8.255], [9.309, 6.097, 7.056], [1.32, 4.409, 7.667], [0.392, 5.658, 17.302], [7.376, 10.123, 22.888], [9.127, 8.729, 20.958], [2.122, 2.387, 24.653], [5.626, 3.759, 23.178], [7.466, 3.369, 19.002], [9.255, 9.787, 17.052], [3.878, 6.342, 24.281], [2.125, 8.749, 21.038], [2.126, 3.757, 23.18], [5.678, 10.03, 19.282], [9.125, 9.009, 23.181], [3.846, 8.784, 19.054], [5.628, 5.197, 24.704], [7.251, 2.157, 20.596], [0.408, 7.45, 20.584], [7.374, 7.597, 22.696], [0.378, 6.344, 24.281], [0.373, 7.596, 22.696], [9.126, 7.638, 24.654], [5.623, 8.726, 21.018], [2.207, 10.02, 19.224], [5.628, 10.447, 24.703], [2.222, 4.746, 19.333], [5.784, 0.063, 17.302], [9.084, 3.285, 21.032], [7.532, 0.616, 19.342], [2.123, 7.637, 24.656], [1.833, 4.885, 17.245], [2.125, 9.008, 23.182], [7.378, 6.344, 24.28], [3.87, 7.596, 22.697], [5.841, 1.36, 12.802], [0.376, 1.094, 24.278], [0.376, 10.121, 22.89], [0.463, 2.225, 20.629], [5.57, 6.215, 20.708], [2.107, 0.966, 20.635], [0.388, 6.109, 18.917], [0.372, 2.345, 22.694], [7.268, 8.592, 18.991], [2.205, 3.491, 21.045], [9.052, 4.732, 19.396], [7.317, 7.314, 20.548], [9.126, 10.447, 24.704], [3.869, 2.345, 22.695], [5.601, 4.764, 19.122], [0.378, 4.873, 22.891], [2.126, 10.446, 24.705], [3.818, 3.411, 19.012], [5.623, 2.388, 24.649], [3.961, 0.828, 18.912], [3.885, 7.377, 20.544], [2.129, 5.196, 24.705], [3.876, 1.094, 24.279], [9.123, 2.388, 24.65], [3.876, 4.872, 22.89], [5.624, 7.638, 24.652], [9.126, 3.759, 23.178], [0.404, 3.576, 19.176], [7.377, 1.095, 24.277], [3.875, 10.121, 22.891], [10.068, 0.858, 19.606], [5.632, 3.492, 20.912], [5.625, 9.009, 23.18], [3.874, 2.084, 20.564], [7.371, 2.348, 22.693], [5.573, 0.951, 20.826], [9.058, 9.72, 19.014], [9.127, 5.197, 24.704], [0.963, 0.091, 14.906], [7.377, 4.874, 22.888], [1.606, 0.38, 17.466], [5.535, 4.236, 17.2], [2.136, 6.22, 20.743], [5.074, 9.526, 15.61], [3.528, 0.909, 15.637], [9.142, 6.185, 20.787], [8.499, 7.33, 11.092], [10.314, 8.705, 15.551], [9.086, 2.051, 16.699], [7.326, 4.512, 12.961], [5.189, 7.531, 16.129], [3.197, 6.768, 16.396], [7.174, 5.844, 15.807], [4.787, 2.107, 17.02], [6.355, 2.006, 15.388], [0.606, 6.903, 16.332], [0.863, 10.1, 12.6], [7.364, 5.892, 18.948], [8.266, 1.979, 13.532], [9.084, 9.259, 10.324]]}, "structure_after_r2SCAN": {"cell_angstrom": [10.5, 10.5, 30.0], "elements": "Si O O Si Si O O O O Si O O O Si O Si O Si O O O O Si O Si Si Si Si O O Si O O O Si Si Si Si O O O O Si O O O Si O O O O O O O O Si O O O O O O O O O Si O Si O Si O Si O O O Hf O O Hf O Hf Hf Hf O O Hf Hf O Hf O O O Hf O Hf O O O O O Hf Hf O O Hf O Hf O O O O O O Hf Hf O O Hf O O O O O Hf O Hf O O O Hf O Hf O O O Hf Hf O O Hf O O O O O O Gd O O O Gd Ra O O Gd Ra Gd O O Gd O O Gd", "tags": "0111101011101010110111000111001100110100100001010011111111011110001000012122112121212112222112111121222122111121111221221211222222122112121121211111111111111111111", "positions_angstrom": [[6.169, 8.598, 8.676], [4.275, 7.973, 12.533], [10.128, 3.275, 9.696], [2.366, -0.003, 15.987], [8.807, 3.593, 13.495], [3.147, 6.063, 6.917], [3.897, 6.039, 18.876], [7.966, 6.501, 6.173], [5.475, 8.145, 10.107], [7.951, 9.035, 13.444], [9.557, 4.927, 17.361], [3.481, 0.656, 8.336], [7.978, 4.997, 10.3], [1.668, 5.991, 7.607], [6.745, 8.575, 12.459], [1.436, 3.488, 6.308], [1.795, 8.371, 13.492], [2.583, 2.655, 11.225], [7.749, 8.847, 8.867], [9.346, 4.056, 14.888], [5.167, 1.098, 10.366], [2.305, 6.522, 11.719], [9.06, 3.06, 6.653], [9.16, 4.525, 7.298], [2.323, 1.757, 8.524], [0.142, 4.068, 10.973], [6.887, 4.801, 11.509], [1.315, 6.959, 10.556], [2.502, 4.258, 5.295], [5.231, 5.897, 5.517], [8.922, 6.266, 10.045], [9.794, 3.724, 12.252], [0.892, 1.212, 9.046], [1.892, 6.64, 9.087], [5.622, 7.691, 11.657], [6.988, 1.381, 14.067], [6.396, 6.218, 6.661], [2.888, 7.238, 13.088], [6.425, 4.864, 7.598], [9.197, 1.808, 7.687], [9.256, 9.67, 12.71], [5.918, 7.503, 7.516], [6.14, 3.351, 7.021], [2.119, 2.193, 6.972], [5.834, 2.175, 8.09], [2.912, 2.782, 9.616], [3.899, 4.96, 5.944], [3.191, 6.261, 14.307], [10.445, 3.09, 5.713], [4.702, 3.563, 6.272], [0.578, 8.816, 19.083], [1.862, 1.308, 11.671], [10.508, 5.734, 10.569], [1.66, 3.962, 11.432], [5.935, 6.09, 11.691], [5.353, 2.182, 11.544], [6.2, 3.44, 11.018], [9.033, 0.935, 10.245], [7.493, 2.953, 6.138], [3.956, 2.82, 12.04], [8.456, 7.985, 14.551], [0.741, 8.447, 10.701], [7.2, 10.253, 14.335], [9.209, 6.753, 8.505], [0.376, 6.528, 6.686], [5.028, 0.92, 8.755], [2.964, 8.973, 16.055], [9.854, 1.72, 9.169], [5.696, 10.062, 8.255], [9.309, 6.097, 7.056], [1.32, 4.409, 7.667], [0.48, 5.705, 17.334], [7.457, 10.101, 22.882], [9.222, 8.733, 20.971], [2.204, 2.365, 24.647], [5.708, 3.737, 23.172], [7.473, 3.404, 19.033], [9.361, 9.84, 17.055], [3.959, 6.32, 24.275], [2.215, 8.758, 21.047], [2.207, 3.735, 23.174], [5.776, 10.05, 19.334], [9.207, 8.987, 23.175], [3.927, 8.791, 19.075], [5.71, 5.175, 24.698], [7.303, 2.189, 20.608], [0.486, 7.46, 20.586], [7.456, 7.575, 22.69], [0.459, 6.322, 24.275], [0.454, 7.574, 22.69], [9.207, 7.616, 24.648], [5.705, 8.732, 21.038], [2.302, 10.03, 19.253], [5.709, 10.425, 24.697], [2.296, 4.768, 19.364], [5.87, 0.057, 17.385], [9.161, 3.277, 21.022], [7.646, 0.596, 19.476], [2.204, 7.615, 24.65], [1.891, 4.878, 17.262], [2.206, 8.986, 23.176], [7.459, 6.322, 24.274], [3.952, 7.574, 22.691], [5.997, 1.42, 12.798], [0.457, 1.072, 24.272], [0.457, 10.1, 22.884], [0.532, 2.236, 20.619], [5.651, 6.243, 20.703], [2.171, 0.988, 20.64], [0.51, 6.127, 18.948], [0.453, 2.324, 22.688], [7.371, 8.616, 19.024], [2.256, 3.501, 21.056], [9.088, 4.733, 19.38], [7.41, 7.324, 20.544], [9.207, 10.425, 24.698], [3.951, 2.324, 22.689], [5.669, 4.795, 19.139], [0.459, 4.851, 22.885], [2.208, 10.424, 24.699], [3.886, 3.434, 19.052], [5.705, 2.367, 24.643], [4.035, 0.824, 18.964], [3.958, 7.384, 20.55], [2.21, 5.174, 24.7], [3.958, 1.073, 24.273], [9.204, 2.367, 24.644], [3.958, 4.85, 22.884], [5.705, 7.616, 24.646], [9.208, 3.738, 23.172], [0.484, 3.574, 19.167], [7.458, 1.073, 24.271], [3.957, 10.1, 22.885], [10.214, 0.891, 19.507], [5.686, 3.51, 20.952], [5.707, 8.988, 23.174], [3.938, 2.097, 20.572], [7.453, 2.326, 22.688], [5.639, 0.987, 20.84], [9.15, 9.754, 19.005], [9.208, 5.175, 24.698], [1.09, 0.119, 14.926], [7.458, 4.852, 22.882], [1.751, 0.367, 17.454], [5.5, 4.359, 17.222], [2.21, 6.23, 20.784], [5.268, 9.52, 15.634], [3.65, 0.921, 15.629], [9.23, 6.185, 20.767], [8.586, 7.35, 11.112], [10.336, 8.715, 15.498], [10.023, 2.107, 16.664], [7.505, 4.503, 13.004], [5.35, 7.499, 16.126], [3.37, 6.733, 16.402], [7.316, 5.715, 15.791], [4.909, 2.145, 17.024], [6.416, 2.038, 15.392], [0.668, 6.966, 16.385], [0.979, 10.126, 12.59], [7.439, 5.91, 18.973], [8.418, 1.998, 13.614], [9.145, 9.297, 10.303]]}, "run_times": ["melt and quench of 2 cells with the learned potential PET-MAD, 64 runs (163 atoms): 2,218 to 5,334 s each on 4 vCPUs (AMD EPYC, Intel Xeon).", "r²SCAN relaxation in VASP, 128 runs (163 atoms): 1,166 to 4,806 s each on 16 vCPUs (AMD EPYC, Intel Xeon).", "HSE06 single point in VASP, 4 runs (163 atoms): 1,309 to 2,585 s each on 16 vCPUs (AMD EPYC, Intel Xeon)."]}